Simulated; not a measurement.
{"film": "amorphous In–Ga–Zn oxide (In:Ga:Zn = 1:3:6)", "defect": "an oxygen vacancy", "method": "Plane-wave PAW DFT in VASP 6.6.1, with the potentials In_d, Ga_d_GW, Zn, O and H, at 450 eV, in a periodic amorphous cell of about 72 metal atoms, made self-consistent at the one k-point (¼, ¼, ¼). Each run begins with a rough one in PBEsol, which in a charged cell gives a BRMIX warning, as it starts from neutral atoms. Every run is a single point at a structure that r²SCAN relaxed in our DFT code, in a cell that a learned potential had quenched. A defect's structure is a minimum from a search about one site. It needn't be the lowest there, nor its charge the stable one. The cell has one defect for about 100 O, and a uniform background cancels any charge. Its O are matched to the perfect film's by the least movement, which also names any vacant site, and a distance from the defect is from the nearest of that site and its H. The O K edge is the absorption of X-rays by one O's 1s electron, in the dipole approximation, as the mean of three polarisations. The cell is made self-consistent, without spin, with a whole 1s electron or half of one taken from that O and from the cell, in the meta-GGA r²SCAN or LAK. With that density held, the empty levels are found at four special k-points. A line's energy is its level, plus the cost in total energy of the whole hole in the same functional, plus one constant for each method, which puts crystalline ZnO's highest peak at 537.6 eV, the median of seven published spectra, which span 1.1 eV. Lines are Gaussians, 1 eV wide at half height, and there are no vibrations or excitations of a second electron. Everything is for 528 to 548 eV. The edge is where the cross-section first reaches 0.25 Mb, the mean energy is weighted by it, and a peak is a maximum that stands out by 3% of the highest. An initial-state shift is the depth of r²SCAN's 1s level with no hole, less the mean in the perfect cell. For that, the levels of the half of the atoms that lie furthest from the defect are aligned with the perfect cell's. The O is the hydroxyl's, or at a vacancy the one within 4 Å whose level the vacancy changes most, up or down. It's compared with the O at the same site of the perfect film. A film's spectrum would be the mean over all its O. The initial-state shifts aren't corrected for the charged defect's periodic images or background. In, Ga and Zn count as bonded to O within 2.65, 2.35 and 2.5 Å, and to H within 2.45, 2.2 and 2.25, and H to O within 1.3.", "film's_making": "The film is modelled by 8 cubic, periodic and stoichiometric cells of 154 atoms, with no surface and no hydrogen of their own. A learned potential cooled each from a melt, at 10 K/ps from 1,900 to 700 K, at no pressure. r²SCAN relaxed the cells to zero pressure, though a cube keeps a shear stress of about 1 GPa, and aged them: it put a vacancy (neutral, and +2) or a proton at each O, or a hydride beside each metal atom, relaxed, undid that and relaxed again, and kept any form that was over 0.04 eV lower with no O–O or metal–metal bond. A wider search can still find lower ones. A sputtered or ALD film isn't made so, and its structure may differ.", "known_errors": "At three sites in r²SCAN with a whole hole, a 3×3×3 mesh in place of the four k-points changed the cross-section by 1% on average, and moved the edge and peaks by at most 0.1 eV, though a faint peak can come or go. No larger cell was tried, and no second code has repeated a spectrum.", "lab_check": "Six measured peaks of crystalline β-Ga₂O₃, In₂O₃ and Mg(OH)₂ were compared with our nearest ones. On the scale that we had fixed beforehand, from the highest peaks of ZnO and MgO, r²SCAN's with a whole hole were 1.0 eV off on average, or 30% of the peaks' spacing, which misses our bar of 15%. That matched different peaks of MgO, so after seeing the spectra we set the scale here on ZnO alone. On it the miss is 0.5 eV (15%) with a whole hole in either functional, which is no fresh test. Half a hole does as well on the oxides, but gives no separate first peak in the hydroxide. The heights weren't checked, and we found no measured spectrum of a film like these or of a defect.", "series": "O K edges: oxygen vacancies in amorphous In–Ga–Zn oxide (In:Ga:Zn = 1:3:6)", "cell": {"name": "cell 8, site 78", "atoms_with_no_defect": "In7 Ga21 Zn42 O84", "side_Å": 12.48, "film's_density_g/cm³": 5.44}, "charge": "+2", "metals_about_the_vacant_site_in_the_perfect_film": "GaZn3", "atoms_within_4_Å_of_the_defect_or_described_below,_by_their_numbers_in_this_cell,_xyz_in_Å": "the vacant site: 0.00 0.00 0.00; O 71: 1.39 -1.10 -0.75; Ga 13: 1.43 0.69 -1.22; Zn 35: 0.01 -2.11 0.39; O 87: 0.83 2.24 -0.10; Zn 58: 0.10 1.96 1.80; Zn 68: -2.51 -0.04 1.13; O 70: -1.80 1.63 1.54; O 83: -1.69 -1.72 1.62; O 91: -1.70 1.90 -1.69; O 128: 1.27 -2.10 1.86; O 90: 0.60 0.81 -2.91; O 74: 1.42 0.96 2.87; Ga 20: -0.53 3.22 -1.03; O 148: -1.09 -3.23 -0.58; Ga 11: -1.26 0.74 -3.14; O 82: 3.21 1.06 -1.09; Ga 22: 1.29 -0.86 3.20; O 76: -2.11 -0.83 -2.75; Ga 17: 2.85 -2.25 -1.03; O 139: -3.67 -0.98 -0.11", "O": "atom 87", "is": "the most changed O within 4 Å", "neighbours_(and_how_many_O_each_metal_has)": "Ga at 1.92 Å (4 O), Ga at 2.00 Å (4 O), Zn at 2.06 Å (4 O), Zn at 2.26 Å (4 O)", "from_the_defect_Å": 2.39, "in_the_perfect_film": "Ga at 1.83 Å (4 O), Zn at 1.92 Å (4 O), Zn at 1.93 Å (4 O)", "moved_from_there_Å": 0.52, "initial-state_shift_in_r²SCAN_eV": 1.29, "of_which_the_change_from_the_perfect_film_eV": 1.26, "absorption_in_the_perfect_film": {"cross-section_in_Mb_at_every_0.5_eV_from_528_eV": {"r²SCAN, whole hole": "0.00 0.00 0.00 0.00 0.00 0.00 0.01 0.05 0.16 0.35 0.55 0.68 0.87 1.12 1.12 1.00 0.93 0.87 0.91 0.88 0.73 0.67 0.65 0.58 0.52 0.46 0.40 0.34 0.31 0.32 0.36 0.41 0.39 0.38 0.38 0.38 0.37 0.35 0.33 0.32 0.33", "r²SCAN, half a hole": "0.00 0.00 0.00 0.00 0.00 0.01 0.04 0.11 0.21 0.33 0.41 0.52 0.75 0.94 1.02 1.09 1.06 1.06 1.17 1.08 0.95 0.93 0.86 0.81 0.74 0.63 0.51 0.42 0.39 0.43 0.50 0.48 0.45 0.45 0.44 0.44 0.43 0.40 0.37 0.36 0.38", "LAK, whole hole": "0.00 0.00 0.00 0.00 0.00 0.00 0.02 0.07 0.19 0.40 0.58 0.71 0.93 1.12 1.06 0.95 0.88 0.83 0.89 0.83 0.69 0.65 0.63 0.55 0.49 0.44 0.38 0.32 0.29 0.31 0.36 0.40 0.38 0.37 0.37 0.37 0.36 0.34 0.32 0.31 0.32"}, "peaks_in_eV_(and_Mb)": {"r²SCAN, whole hole": "534.7 (1.16), 537.1 (0.92), 543.5 (0.41)", "r²SCAN, half a hole": "535.6 (1.09), 537.0 (1.17), 543.1 (0.50)", "LAK, whole hole": "534.6 (1.12), 537.1 (0.89), 543.5 (0.40)"}, "edge_eV": {"r²SCAN, whole hole": 532.27, "r²SCAN, half a hole": 532.16, "LAK, whole hole": 532.16}, "mean_energy_eV": {"r²SCAN, whole hole": 538.56, "r²SCAN, half a hole": 538.9, "LAK, whole hole": 538.47}}, "absorption_with_the_defect": {"cross-section_in_Mb_at_every_0.5_eV_from_528_eV": {"r²SCAN, whole hole": "0.00 0.00 0.00 0.00 0.00 0.00 0.00 0.01 0.04 0.21 0.62 1.04 1.26 1.36 1.39 1.30 1.03 0.83 0.74 0.70 0.67 0.65 0.57 0.47 0.43 0.43 0.43 0.41 0.37 0.33 0.30 0.29 0.31 0.33 0.36 0.38 0.35 0.33 0.36 0.38 0.36", "r²SCAN, half a hole": "0.00 0.00 0.00 0.00 0.00 0.00 0.00 0.02 0.10 0.28 0.52 0.77 1.04 1.27 1.45 1.49 1.35 1.17 1.01 0.92 0.96 0.91 0.74 0.64 0.61 0.60 0.59 0.53 0.46 0.40 0.36 0.36 0.37 0.39 0.43 0.41 0.38 0.41 0.44 0.42 0.39", "LAK, whole hole": "0.00 0.00 0.00 0.00 0.00 0.00 0.00 0.01 0.06 0.30 0.75 1.08 1.22 1.30 1.33 1.20 0.96 0.79 0.71 0.66 0.64 0.64 0.55 0.45 0.41 0.40 0.41 0.39 0.35 0.31 0.29 0.29 0.31 0.33 0.36 0.37 0.34 0.33 0.37 0.38 0.35"}, "peaks_in_eV_(and_Mb)": {"r²SCAN, whole hole": "535.0 (1.39), 545.5 (0.38)", "r²SCAN, half a hole": "535.3 (1.50), 545.1 (0.43), 547.0 (0.44)", "LAK, whole hole": "534.9 (1.33), 545.4 (0.37)"}, "edge_eV": {"r²SCAN, whole hole": 532.57, "r²SCAN, half a hole": 532.44, "LAK, whole hole": 532.43}, "mean_energy_eV": {"r²SCAN, whole hole": 538.28, "r²SCAN, half a hole": 538.56, "LAK, whole hole": 538.23}}, "change_from_the_perfect_film_eV": {"edge": {"r²SCAN, whole hole": 0.3, "r²SCAN, half a hole": 0.28, "LAK, whole hole": 0.28}, "mean energy": {"r²SCAN, whole hole": -0.28, "r²SCAN, half a hole": -0.33, "LAK, whole hole": -0.25}}, "run_times": ["r²SCAN ground state, with core levels and field gradients, in VASP, 2 runs (153 to 154 atoms): 417 to 494 s each on 16 vCPUs (AMD EPYC, Intel Xeon).", "r²SCAN single point with a core hole, and its absorption at that density, in VASP, 2 runs (153 to 154 atoms): 2,179 to 2,448 s each on 16 vCPUs (AMD EPYC, Intel Xeon).", "r²SCAN single point with half a core hole, and its absorption at that density, in VASP, 2 runs (153 to 154 atoms): 1,541 to 2,052 s each on 16 vCPUs (AMD EPYC, Intel Xeon).", "LAK single point with a core hole, and its absorption at that density, in VASP, 2 runs (153 to 154 atoms): 1,698 to 1,714 s each on 16 vCPUs (AMD EPYC).", "LAK ground state, with core levels and field gradients, in VASP, 2 runs (153 to 154 atoms): 682 to 692 s each on 16 vCPUs (AMD EPYC, Intel Xeon)."]}